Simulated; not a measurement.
{"formula": "BaGaAsF", "space_group": "P4/nmm", "property": "relaxed structure and formation energy", "method": {"name": "r²SCAN", "program": "dft", "known_error": "On compounds other than oxides and halides in our tests, it missed measured formation enthalpies by 0.06 eV per atom and volumes by 1.6% on average. Its competing phases and elements may have used any of our builds. Put on one zero, their energies agreed within 0.13 meV per atom in nine of ten, but about one magnetic run in fifty ended in another state."}, "notes": ["A learned potential took the relaxation's first steps, and DFT finished it. No distortion of lower symmetry was looked for, except any that an order of spins or orbitals brings, so the crystal may be unstable against one.", "The hull is built from a list of measured and predicted phases of these elements, in the same method. Most of those were relaxed by a learned potential and then loosely by DFT, which in a few left the potential's cell as it was.", "The states at the Fermi level are averaged over about 0.1 eV.", "The formation energy is relative to bcc Ba, α-Ga, black As (not its usual form) and F₂ molecules.", "Our list of phases has no other structure of this formula, so none was compared."], "structure": {"origin_choice": 2, "cell": {"a": 4.645, "c": 8.331}, "sites": [["Ba", "2c", 0.25, 0.25, 0.3397], ["Ga", "2a", 0.75, 0.25, 0], ["As", "2c", 0.25, 0.25, 0.8568], ["F", "2b", 0.75, 0.25, 0.5]], "relaxed_in": "r²SCAN", "before_relaxation": {"source": "a calculated one from the Alexandria database", "space_group": "P4/nmm", "origin_choice": 2, "cell": {"a": 4.697, "c": 8.5}, "sites": [["Ba", "2c", 0.25, 0.25, 0.3384], ["Ga", "2a", 0.75, 0.25, 0], ["As", "2c", 0.25, 0.25, 0.8569], ["F", "2b", 0.75, 0.25, 0.5]]}}, "values": {"formation_energy_eV_per_atom": -1.982, "energy_above_hull_meV_per_atom": 93, "cohesive_energy_eV_per_atom": 4.14, "band_gap_eV": 0.0, "states_at_fermi_level_per_eV_per_atom": 0.16, "unenhanced_sommerfeld_coefficient_mJ_per_K2_per_mol_of_atoms": 0.39, "density_g_per_cm3": 5.56, "volume_Å3_per_atom": 22.47, "magnetic_order": "none", "dimensions_of_bonding": 3, "is_polar": false, "nearest_neighbours_Å": {"Ga–As": 2.61, "Ba–F": 2.68}, "neighbours": {"Ba": "4 F at 2.68 Å, 4 Ga at 3.66 Å and 4 As at 3.67 Å [1 more As at 4.02 Å]", "Ga": "4 As at 2.61 Å [GaAs₄ tetrahedron, angles 102 to 126°]", "As": "4 Ga at 2.61 Å and 4 Ba at 3.67 Å", "F": "4 Ba at 2.68 Å"}, "shortest_distances_of_other_pairs_Å": {"Ga–Ga": 3.28}, "lowest_mixture_of_other_formulas": [{"formula": "BaGa2As2", "space_group": "P2_1/c", "share_of_atoms": 0.625, "formation_energy_eV_per_atom": -0.81, "structure_is_from": "the Materials Project"}, {"formula": "BaF2", "space_group": "Fm-3m", "share_of_atoms": 0.375, "formation_energy_eV_per_atom": -4.183, "structure_is_from": "the Materials Project"}], "energy_above_that_mixture_meV_per_atom": 93}, "notes_on_the_results": {"notes": ["Through its 4 As and 4 F, Ba shares faces with 4 Ba, edges with 4 Ba and 4 Ga, and corners with 4 Ba and 8 Ga. Through its 4 As, Ga shares edges with 4 Ba and 4 Ga, and corners with 8 Ba and 4 Ga (Ga–As–Ga 126°).", "No moments survive from a start with parallel spins. The first, coarse run had moments, which died in the relaxation."]}, "run_times": {"relaxation_and_ground_state": ["The learned potential PET-MAD, first guess at the structure, which DFT may not use (8 atoms): 16 s on 4 vCPUs (AMD EPYC).", "r²SCAN single point, 4 runs (8 atoms): from 6 s (192 k-points, light settings) to 12 s (486 k-points) on 4 vCPUs, summing to 36 s.", "r²SCAN relaxation, 2 runs (8 atoms, 192 k-points, spin-polarised, 7 steps): 10 to 12 s each on 16 vCPUs (AMD EPYC).", "r²SCAN single point with band energies (8 atoms, 294 k-points, bands at 126 k-points): 16 s on 4 vCPUs (Intel Xeon).", "Together these used 10 vCPU-minutes."]}}